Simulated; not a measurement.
{"formula": "Sn5PTe4", "space_group": "Imm2", "property": "Mössbauer parameters", "of": {"nucleus": "119Sn"}, "method": {"name": "r²SCAN+rVV10", "program": "dft", "known_error": "In our tests its isomer shifts missed 27 measured ones by 0.12 mm/s on average, and its splittings were typically a quarter off, and too large for tin(II)."}, "notes": ["The parameters are for atoms at rest. Velocities are for the γ ray of 23.87 keV. The splitting has the sign of eQVzz, for the excited level's tabulated quadrupole moment Q of −132 mb (Stone, IAEA, INDC(NDS)-0833, 2021). A site's number counts its element's sites in the structure's order.", "The isomer shift is against CaSnO₃ or SnO₂, from the density at the nucleus by a straight line that is fitted to the measured shifts of 27 sites. How well it ranks similar crystals hasn't been tested.", "Spin–orbit coupling is left out, which can move the gradients at and beside Sn and Te. In our tests it moved some heavy elements' by next to nothing, and Bi's in Bi₂Se₃ by over half."], "values": {"sites": {"Sn1": {"isomer_shift_mm_per_s": 3.02, "quadrupole_splitting_mm_per_s": -0.76, "Vzz_1e21_V_per_m2": 9.17, "asymmetry": 0.0, "Vzz_axis": "along b"}, "Sn2": {"isomer_shift_mm_per_s": 3.31, "quadrupole_splitting_mm_per_s": -0.06, "Vzz_1e21_V_per_m2": 0.72, "asymmetry": 0.06, "Vzz_axis": "towards a neighbouring Te"}, "Sn3": {"isomer_shift_mm_per_s": 3.21, "quadrupole_splitting_mm_per_s": 0.34, "Vzz_1e21_V_per_m2": -4.07, "asymmetry": 0.1, "Vzz_axis": "along b (towards a neighbouring P)"}}, "mean_isomer_shift_mm_per_s": 3.21}, "structure": {"cell": {"a": 4.296, "b": 31.013, "c": 4.489}, "sites": [["Sn", "2a", 0, 0, 0], ["Sn", "4d", 0, 0.2017, 0.0894], ["Sn", "4d", 0, 0.413, 0.0739], ["P", "2b", 0, 0.5, 0.1174], ["Te", "4d", 0, 0.0992, 0.1032], ["Te", "4d", 0, 0.3019, 0.1003]], "relaxed_in": "r²SCAN+rVV10", "starting_structure": "a calculated one from the Alexandria database"}, "ground_state": {"method": "r²SCAN+rVV10", "program": "dft", "energy_above_hull_meV_per_atom": 59, "magnetic_order": "none"}, "notes_on_the_results": {"notes": ["At Sn2, a coarser mesh of k-points changes the quadrupole splitting by 0.01 mm/s.", "By Löwdin's projections, Sn1's valence shell holds 1.76 s and 2.01 p electrons, of which the p orbital along the axis of Vzz holds 0.63 electrons, and the two across it 0.69 each on average; Sn2's valence shell holds 1.83 s and 2.03 p electrons, of which the p orbital along the axis of Vzz holds 0.68 electrons, and the two across it 0.68 each on average; Sn3's valence shell holds 1.79 s and 2.03 p electrons, of which the p orbital along the axis of Vzz holds 0.69 electrons, and the two across it 0.67 each on average. These counts move charge from anions to cations, so they compare only between sites with like neighbours, and to about 0.03 electron. In our tests an imbalance of under 0.2 electron followed the gradient poorly. In a few test crystals an s electron was worth about +3.6 mm/s of shift, and a p electron −0.4."]}, "run_times": {"this_property": ["r²SCAN+rVV10 single point with electric field gradients, 2 runs (10 atoms): 31 s (675 k-points) and 60 s (1,323 k-points) on 16 vCPUs (AMD EPYC).", "r²SCAN+rVV10 single point (10 atoms, 288 k-points): 26 s on 16 vCPUs (AMD EPYC).", "Together these used 31 vCPU-minutes."]}}